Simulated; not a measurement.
{"formula": "YMgGe", "space_group": "I4/mmm", "property": "optical response and colour of a metal", "method": {"name": "r²SCAN", "program": "dft", "known_error": "In our tests on 21 metals, its reflectance near 633 nm missed the measured one by 4 percentage points in the median, but by 19 to 28 in copper, TiN and AuAl₂, and in an earlier test by 38 in VN."}, "notes": ["The spectrum is that of independent particles, without local fields or spin–orbit coupling. The free electrons' damping isn't calculated, but taken as 0.1 eV. The transitions between bands are smeared by 0.1 eV, and their lifetimes, which would smooth peaks and dips, are left out.", "A reflectance is a flat surface's at normal incidence, and the colour is that of its mirror reflection in daylight. They and ε are means over polarisations. The film is free-standing and has that mean ε, and the sunlight is AM1.5G. The sphere is far smaller than the wavelength, and a value for a range is a mean over photon energy. The dip is the lowest clear local minimum from 390 to 750 nm, and its place is only rough.", "The lowest plasmon is taken as the first energy at which ε₁ rises through zero with an ε₂ under 2, or under 5 if that zero is sharp. The strongest peak of energy loss can lie far higher. Over 8 eV ε₁ often grazes zero, so the plasmon can be many eV wide, and another zero could have counted. Its energy hasn't been tested against measurement."], "values": {"unscreened_plasma_energy_of_free_electrons_eV": 3.05, "least_unscreened_plasma_energy_over_polarisations_eV": 2.1, "polarisation_of_plasmon_and_onset": "across c", "lowest_plasmon_eV": 14.56, "interband_onset_eV": null, "reflectance_percent": {"450 nm": 44, "550 nm": 43, "633 nm": 41, "650 nm": 41}, "permittivity_at_633_nm": {"ε1": 6.0, "ε2": 13}, "dip_in_reflectance": {"wavelength_nm": 410, "reflectance_percent": 39}, "interband_ε2": {"0.5 eV": 20, "0.75 eV": 24, "1 eV": 23, "1.25 eV": 18, "1.5 eV": 16, "2 eV": 13, "3 eV": 11, "5 eV": 8.7}, "colour_CIELAB": {"L*": 71, "a*": -2, "b*": 0, "C*": 2}, "sunlight_absorbed_by_an_opaque_piece_percent": 53, "daylight_through_a_10_nm_film_percent": 31, "width_of_hyperbolic_range_eV": 0.0, "absorption_of_a_small_sphere_in_water_um2_per_um3": {"400 to 700 nm": 14, "700 to 1350 nm": 7.1}, "mean_interband_ε2_from_800_to_2500_nm": 21}, "structure": {"cell": {"a": 4.181, "c": 15.26}, "sites": [["Y", "4e", 0, 0, 0.1696], ["Mg", "4c", 0, 0.5, 0], ["Ge", "4e", 0, 0, 0.3652]], "relaxed_in": "r²SCAN", "starting_structure": "a guess, made by putting other elements into another crystal's structure, and relaxing or resizing it with learned potentials"}, "ground_state": {"method": "r²SCAN", "program": "dft", "energy_above_hull_meV_per_atom": 0, "magnetic_order": "none"}, "notes_on_the_results": {"notes": ["The free electrons' plasma energy is 3.05 eV (3.4 across c and 2.1 along c). The plasmon is given for light polarised across c, where the crystal conducts best. That polarisation's ε₁ first rises through zero at 1.47 eV, but with an ε₂ of 13 that is too damped to count as a plasmon. The lowest zero that is sharp, or has little loss, is the plasmon at 14.56 eV.", "Up to 8 eV, the mean ε₂ of the transitions between bands has local peaks of 24 at 0.8 eV and 16 at 4.2 eV. For light polarised across c, the ε₂ of the transitions between bands is already over 1 at 0.3 eV, the lowest energy that is looked at, so no onset is given. A clear window, in which it stays under 1 just above the plasmon, is looked for only where the plasmon lies under 5 eV.", "At 633 nm, by axis, ε is 7.1 + 10i across c and 3.9 + 18i along c. Depending on the polarisation, it reflects 37% across c and 48% along c, a contrast of 12 points by the unrounded values.", "The absorption of a small sphere of it in water has no strong, clear peak between 0.5 and 5 eV, but rises to 58 μm² per μm³ by 5 eV. The sphere's plasmon needs ε₁ near −3.5 and a small ε₂.", "From 0.46 eV to 1.46 eV, ε₁ is negative for one polarisation and positive for another, and that is the widest of several such stretches. But to count as hyperbolic it has to be larger in size than ε₂ in both, and no such range is 0.05 eV wide. Within that stretch it comes nearest at 0.52 eV, where ε is −10 + 31i across c and 5.5 + 16i along c."]}, "run_times": {"this_property": ["r²SCAN single point with independent-particle optics (6 atoms, 512 k-points, 49 empty bands, k·p interpolation between the k-points): 4.8 min on 4 vCPUs (AMD EPYC)."]}}